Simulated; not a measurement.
{"formula": "La2Ag3GaAl4", "space_group": "P-4m2", "property": "optical response and colour of a metal", "method": {"name": "r²SCAN", "program": "dft", "known_error": "In our tests on 21 metals, its reflectance near 633 nm missed the measured one by 4 percentage points in the median, but by 19 to 28 in copper, TiN and AuAl₂, and in an earlier test by 38 in VN."}, "notes": ["The spectrum is that of independent particles, without local fields or spin–orbit coupling. The free electrons' damping isn't calculated, but taken as 0.1 eV. The transitions between bands are smeared by 0.1 eV, and their lifetimes, which would smooth peaks and dips, are left out.", "A reflectance is a flat surface's at normal incidence, and the colour is that of its mirror reflection in daylight. They and ε are means over polarisations. The film is free-standing and has that mean ε, and the sunlight is AM1.5G. The sphere is far smaller than the wavelength, and a value for a range is a mean over photon energy.", "r²SCAN puts the filled d bands of Ag too high, so any transitions from them begin too low, in a true metal by some tenths of an eV. r²SCAN misplaces the f levels of La, so the transitions from or to them are unreliable.", "The lowest plasmon is taken as the first energy at which ε₁ rises through zero with an ε₂ under 2, or under 5 if that zero is sharp. The strongest peak of energy loss can lie far higher. Over 8 eV ε₁ often grazes zero, so the plasmon can be many eV wide, and another zero could have counted. Its energy hasn't been tested against measurement."], "values": {"unscreened_plasma_energy_of_free_electrons_eV": 4.64, "least_unscreened_plasma_energy_over_polarisations_eV": 3.65, "polarisation_of_plasmon_and_onset": "across c", "lowest_plasmon_eV": 12.49, "interband_onset_eV": null, "reflectance_percent": {"450 nm": 53, "550 nm": 53, "633 nm": 56, "650 nm": 55}, "permittivity_at_633_nm": {"ε1": -1.9, "ε2": 21}, "interband_ε2": {"0.5 eV": 60, "0.75 eV": 29, "1 eV": 20, "1.25 eV": 19, "1.5 eV": 20, "2 eV": 20, "3 eV": 11, "5 eV": 7.4}, "plasmonic_quality_−ε1/ε2_at_633_nm": 0.09, "colour_CIELAB": {"L*": 79, "a*": 1, "b*": 1, "C*": 1}, "sunlight_absorbed_by_an_opaque_piece_percent": 41, "daylight_through_a_10_nm_film_percent": 25, "width_of_hyperbolic_range_eV": 0.0, "absorption_of_a_small_sphere_in_water_um2_per_um3": {"400 to 700 nm": 18, "700 to 1350 nm": 6.8}, "mean_interband_ε2_from_800_to_2500_nm": 26}, "structure": {"cell": {"a": 4.42, "c": 10.805}, "sites": [["La", "2g", 0, 0.5, 0.2459], ["Ag", "1a", 0, 0, 0], ["Ag", "2g", 0, 0.5, 0.6308], ["Ga", "1b", 0.5, 0.5, 0], ["Al", "1c", 0.5, 0.5, 0.5], ["Al", "1d", 0, 0, 0.5], ["Al", "2g", 0, 0.5, 0.8668]], "relaxed_in": "r²SCAN", "starting_structure": "a calculated one from the Alexandria database"}, "ground_state": {"method": "r²SCAN", "program": "dft", "energy_above_hull_meV_per_atom": 32, "magnetic_order": "none"}, "notes_on_the_results": {"notes": ["The free electrons' plasma energy is 4.64 eV (5.1 across c and 3.7 along c). The plasmon is given for light polarised across c, where the crystal conducts best. That polarisation's ε₁ first rises through zero at 1.35 eV, but with an ε₂ of 21 that is too damped to count as a plasmon. The lowest zero that is sharp, or has little loss, is the plasmon at 12.49 eV.", "For light polarised across c, the ε₂ of the transitions between bands is already over 1 at 0.3 eV, the lowest energy that is looked at, so no onset is given. A clear window, in which it stays under 1 just above the plasmon, is looked for only where the plasmon lies under 5 eV.", "At 633 nm, by axis, ε is −2.6 + 25i across c and −0.52 + 14i along c. Depending on the polarisation, it reflects 59% across c and 49% along c, a contrast of 10 points.", "The absorption of a small sphere of it in water has no strong, clear peak between 0.5 and 5 eV, but rises to 73 μm² per μm³ by 5 eV. The sphere's plasmon needs ε₁ near −3.5 and a small ε₂.", "From 1.35 eV to 1.87 eV, ε₁ is negative for one polarisation and positive for another, and that is the widest of several such stretches. But to count as hyperbolic it has to be larger in size than ε₂ in both, and no such range is 0.05 eV wide. Within that stretch it comes nearest at 1.72 eV, where ε is 2.0 + 22i across c and −2.2 + 15i along c."]}, "run_times": {"this_property": ["r²SCAN single point with independent-particle optics (10 atoms, 294 k-points, 147-point k-mesh for the optics, 139 bands, k·p interpolation between the k-points): 91 s on 4 vCPUs (AMD EPYC)."]}}